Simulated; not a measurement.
{"formula": "Co6OF11", "space_group": "C2", "property": "refractive index and optical absorption", "method": {"name": "r²SCAN+U by independent particles, moved to HSE06's gap, without excitons, local fields, phonons or spin–orbit coupling", "program": "dft", "known_error": "We have no test on magnets, and in our tests on 54 other crystals with direct gaps over 1.2 eV, it missed the refractive index measured below the gap by 3% on average."}, "notes": ["In a magnet one shift for all transitions is crude, and those within an ion's own shell, which colour many such crystals, are missing.", "The onsets share the error of HSE06's gap. In our tests on 44 magnetic insulators of 3d metals, HSE06 missed the measured gap, mostly an edge of absorption, by 0.7 eV on average, and was usually too wide.", "Coordinates of k are in the reciprocal axes of the conventional cell.", "The remaining notes are on the crystal's structure and ground state.", "In our tests on five chlorides and bromides, the gap in r²SCAN with a U was up to 1.5 eV too narrow. We have tested no fluoride, whose gap may be several eV too narrow.", "r²SCAN+U can choose the wrong magnetic order, or give one to a crystal that really has none."], "structure": {"cell": {"a": 9.189, "b": 6.522, "c": 7.373, "beta": 111.03}, "sites": [["Co", "2a", 0, 0, 0], ["Co", "2b", 0, 0.0383, 0.5], ["Co", "4c", 0.16, 0.5376, 0.1611], ["Co", "4c", 0.168, 0.5374, 0.6672], ["O", "2a", 0, 0.7325, 0], ["F", "2a", 0, 0.3134, 0], ["F", "4c", 0.0637, 0.5338, 0.3691], ["F", "4c", 0.0968, 0.037, 0.2927], ["F", "4c", 0.1704, 0.2322, 0.6647], ["F", "4c", 0.1703, 0.8429, 0.6672], ["F", "4c", 0.2284, 0.0326, 0.0335]], "relaxed_in": "r²SCAN+U (U = 2.3 eV on Co)", "starting_structure": "a calculated one from the Materials Project"}, "values": {"refractive_index_at_long_wavelengths": 1.68, "electronic_permittivity": 2.82, "refractive_index_at_589_nm": 1.75, "refractive_index_at_589_nm_by_polarisation": {"at 25° from c": 1.6, "at 46° from a": 1.67, "along b": 1.96}, "birefringence_at_long_wavelengths": 0.244, "birefringence_at_589_nm": 0.36, "abbe_number": 8.4, "onset_of_direct_absorption_at_1_per_μm_eV": 2.84, "onset_above_band_gap_eV": 0.21, "onset_of_direct_absorption_at_10_per_μm_eV": 2.88, "direct_absorption_at_589_nm_per_μm": 0, "efficiency_of_an_ideal_solar_cell_0.5_μm_thick_by_direct_absorption_percent": 5.5}, "ground_state": {"method": "r²SCAN+U", "program": "dft", "energy_above_hull_meV_per_atom": 23, "magnetic_order": "ferrimagnetic", "kind_of_order_is_decided_in_this_method": false}, "notes_on_the_results": {"notes": ["Every transition is moved up by 1.16 eV, which makes the least direct gap 2.84 eV, as in HSE06. The band gap in HSE06 is 2.62 eV, and without phonons nothing is absorbed between the two. The calculated cell is nearly 3 copies of a smaller one, whose bands it folds together, so the least direct gap here may be an indirect gap of that smaller cell.", "The transition across r²SCAN+U's least direct gap, at the zone-boundary point k = (1, 0, 0) in this cell's folded zone, is weak: its Kane energy 2|p|²/m is 0.03 eV, as a mean over polarisations. No transition at that point up to 3.0 eV higher has a mean Kane energy of 1 eV. But absorption is strong just above that gap, so the transition across the least direct gap doesn't describe the edge.", "The polarisations' onsets lie close together: their spread, from where one reaches 1 per μm to where all do, is 0.02 eV.", "Up to 10 eV, the mean ε₂, smoothed by 0.1 eV, has 6 peaks, of which the lowest in energy and the most prominent are 0.75 at 2.9 eV, 1.6 at 3.4 eV, 2.2 at 4.0 eV and 0.98 at 4.9 eV.", "Sunlight (AM1.5G) offers 4.8 mA/cm² above the band gap of 2.62 eV, of which a film 500 nm thick on a mirror, with no reflection at its front, absorbs 2.6 by direct transitions. With only the radiative loss of a perfect absorber with that gap, a film's efficiency would be 5.5%."]}, "run_times": {"this_property": ["HSE06 single point with band energies (18 atoms, 45 k-points, bands at 6 k-points, spin-polarised): 3.5 min on 16 vCPUs (Intel Xeon).", "r²SCAN+U single point with independent-particle optics (18 atoms, 192 k-points, 171 bands, k·p interpolation between the k-points, spin-polarised): 3.3 min on 16 vCPUs (Intel Xeon).", "r²SCAN+U single point with independent-particle optics (18 atoms, 192 k-points, 1 k-point for the optics, 55 empty bands, spin-polarised): 93 s on 16 vCPUs (AMD EPYC).", "Together these used 2.2 vCPU-hours."]}}